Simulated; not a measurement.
{"formula": "Mg4MnSe5", "space_group": "I-4", "property": "lattice thermal conductivity", "of": {"temperature_K": 600}, "method": {"name": "the phonons' Boltzmann equation with three-phonon, four-phonon and isotope scattering but none by spins, and wave-like tunnelling between branches, on forces from r²SCAN+rVV10", "program": "The DFT code, phono3py 4.13 and FourPhonon 1.3, with our own scripts for the force constants", "known_error": "In our tests near 300 K, some in PBEsol, crystals that were too anharmonic for this method or had imaginary modes came out at 0.3 to 4 times the measured value."}, "notes": ["The crystal is taken as perfectly ordered, and any mixing of its elements on one kind of site, as in a solid solution, would usually lower the conductivity, and greatly if their masses differ widely.", "An element's sites are numbered in the order in which the structure lists them.", "Wavevectors q are in the reciprocal axes of the conventional cell.", "The remaining notes are on the crystal's structure and ground state.", "Without a U, the gap in r²SCAN+rVV10 of a compound with moments on an open d shell can be several times too narrow.", "r²SCAN+rVV10 can choose the wrong magnetic order, or give one to a crystal that really has none."], "caution": "Some of these results are doubtful; see the notes after them.", "structure": {"cell": {"a": 9.348, "c": 5.913}, "sites": [["Mg", "8g", 0.1002, 0.2994, 0.4993], ["Mn", "2a", 0, 0, 0], ["Se", "2c", 0, 0.5, 0.25], ["Se", "8g", 0.0988, 0.8013, 0.7525]], "relaxed_in": "r²SCAN+rVV10", "starting_structure": "a calculated one, made by putting other elements into a structure from the Materials Project or the Crystallography Open Database and relaxing it with the learned potential PET-OMat"}, "values": {"conductivity_W_per_m_K": null}, "ground_state": {"method": "r²SCAN+rVV10", "program": "dft", "energy_above_hull_meV_per_atom": 31, "magnetic_order": "antiferromagnetic", "kind_of_order_is_decided_in_this_method": false}, "notes_on_the_results": {"notes": ["The conductivity isn't settled, since in displacements as large as thermal motion's at 600 K the cubic forces are 31.4% of the harmonic ones, and we trust force constants of the lattice at rest only up to 30%. Its phonons' widths are on average 2.6% of their frequencies. The fitted force constants give no imaginary phonon.", "The solution itself came to 6.93 W/(m K), as a mean over directions. That and the figures below may be far off, and count as no values. In our tests, crystals that were too anharmonic mostly came out at 0.4 to 0.9 times their measured conductivities, but CuI at 4 times. The force constants were fitted to the forces in 70 randomly displaced supercells, with Born charges found by perturbation theory with PBEsol+U, on the crystal as relaxed in that, with a U of 3.9 eV on Mn.", "By direction, the solution came to 7.07 W/(m K) in the plane of a and b, and 6.66 along c.", "The forces are those of the antiferromagnetic state that was calculated, at 0 K. Its spins then have less symmetry than the crystal, so the fit averages the force constants over their domains, and misses the harmonic forces by 0.7%. Heat that the spins carry is left out, and so is their scattering of phonons. That scattering would lower the lattice's part, above all where the spins are disordered. In our test at 300 K, MnF₂, MnO and MnTe, and NiO and Fe₂O₃ with a U, came out at 0.7 to 1.4 times their measured conductivities, but Cr₂O₃ at 3.4 times.", "The heat capacity is 1.57 MJ/(m³ K). In displacements as large as classical thermal motion's, the cubic forces are 31% of the harmonic ones. The strongest bonds set that figure, which says little of a loosely held atom. Over all the modes, most of which carry little heat, the phonons' widths are on average 2.6% of their frequencies, and would be 0.9% without four-phonon scattering. Four-phonon collisions make 27% of the scattering of those that carry the heat.", "Half of the heat is carried by phonons below 40 cm⁻¹, and nine tenths below 95, in a spectrum that reaches 330 and whose widest gap runs from 221 to 270. Half is carried by free paths of over 72 nm, in modes that hold 1.0% of the heat capacity. Half is carried by phonons that are faster than 2.5 km/s, and half by those that live longer than 31 ps. These medians follow whichever modes still carry the heat, so more scattering can raise them.", "By frequency, in steps of 20 cm⁻¹ from zero, the shares of the heat are 11, 38, 25, 10, 8 and 4%, with 4% above 120. By branch, counted from the lowest at each wavevector, the first 6 carry 22, 28, 25, 3, 2 and 2%, and the other 24 together 18%.", "These are the 8 modes with the largest shares of the heat on this mesh of 882 wavevectors, each with its number of equivalent wavevectors, its frequency, speed and lifetime, and their joint share: branch 3 at q = (1/7, 0, 1/9), ×8, 38 cm⁻¹, 4.7 km/s, 73 ps, 5.8%; branch 3 at q = (1/7, 0, 0), ×4, 22 cm⁻¹, 4.4 km/s, 120 ps, 4.3%; branch 2 at q = (1/7, 0, 0), ×4, 13 cm⁻¹, 2.7 km/s, 230 ps, 3.1%; branch 3 at q = (1/7, 1/7, 0), ×4, 32 cm⁻¹, 4.4 km/s, 92 ps, 2.9%; branch 2 at q = (1/7, 0, 1/9), ×8, 21 cm⁻¹, 3.1 km/s, 80 ps, 2.8%; branch 3 at q = (1/7, 1/7, 1/9), ×8, 46 cm⁻¹, 4.7 km/s, 38 ps, 2.6%; branch 2 at q = (1/7, 1/7, 1/9), ×8, 22 cm⁻¹, 3.0 km/s, 70 ps, 2.0%; branch 1 at q = (1/7, 0, 0), ×4, 11 cm⁻¹, 2.5 km/s, 160 ps, 1.8%. The modes nearest Γ also stand for the longer waves that the mesh misses, so their shares, and those of the lowest frequencies, depend on the mesh. The four-phonon rates are sampled at random, so the lifetime and share of a mode that is scattered mostly that way can be far off.", "It would be 41% higher without four-phonon scattering, 2% higher with one isotope of each element, and 1% lower by relaxation times, which treat every collision as resisting the flow. Tunnelling between modes gives 3% of it, or 0.23 W/(m K), which is left out of the shares of the heat above. Our own correction for the longest sound waves, which phono3py's mesh samples poorly, gives 12% of the conductivity. In grains of 100 nm, whose walls scatter every phonon, it is 3.93 W/(m K), or 57% as much. That includes 0.23 W/(m K) of tunnelling, which was calculated again with the walls' scattering added to the modes' widths. Of the heat in those grains, tunnelling aside, half is carried below 55 cm⁻¹ and nine tenths below 111, and the lowest three branches carry 59%. With tunnelling, the conductivity within such a grain is 3.96 W/(m K) along a, 3.96 along b and 3.87 along c. Tunnelling isn't calculated again for the mean values without four-phonon scattering and with one isotope of each element, but is held at 0.23 W/(m K).", "By the fitted force constants, the lowest optical mode at Γ is 81 cm⁻¹, moving the atoms mostly perpendicular to c, with 64% of its kinetic energy on Se (47% on Se2 and 16% on Se1), 24% on Mn and 13% on Mg; and the lowest mode of the waves that double the cell, at q = (1/2, 1/2, 0), is 46 cm⁻¹, moving the atoms mostly perpendicular to c, with 67% of its kinetic energy on Se (67% on Se2), 21% on Mn and 12% on Mg. A mode can be low because its atoms are heavy, so these shares needn't show which atom is held most loosely.", "A separate calculation of its harmonic spectrum, by frozen waves, found no imaginary mode at its own wavevectors.", "The remaining notes are on the crystal's structure and ground state.", "The magnetic order is undecided, since the lowest states are too close to rank with confidence.", "The gap depends on the order: in r²SCAN+rVV10 and on the same k-points, another state, with a net moment of 5.0 μB per formula unit, has a gap that is 0.21 eV narrower."]}, "run_times": {"this_property": ["Drawing of randomly displaced supercells: 1 s on 4 vCPUs (AMD EPYC).", "r²SCAN+rVV10 single point, 74 runs (spin-polarised): from 19 s (60 atoms, 4 k-points) to 3.7 min (100 atoms, 2×2×2 k-mesh) on 16 vCPUs (AMD EPYC), summing to 77 min.", "PBEsol+U single point, 2 runs (20 atoms, spin-polarised): 53 s (24 k-points) and 2.8 min (96 k-points) on 4 vCPUs (Intel Xeon).", "PBEsol+U relaxation (20 atoms, 24 k-points, spin-polarised, 4 steps): 44 s on 4 vCPUs (AMD EPYC 9R45).", "PBEsol+U single point with band energies (20 atoms, 96 k-points, bands at 90 k-points, spin-polarised): 7.7 min on 4 vCPUs (Intel Xeon Platinum 8488C).", "PBEsol+U single point with band energies (20 atoms, 96 k-points, bands at 29 k-points, spin-polarised): 42 s on 16 vCPUs (AMD EPYC).", "PBEsol+U DFPT permittivity and Born charges with their ground state (20 atoms, 45 k-points, further k-points of its own for the field's response, spin-polarised): 2.5 min on 16 vCPUs (AMD EPYC).", "phono3py and FourPhonon, phonon Boltzmann transport with three-phonon scattering and randomly sampled four-phonon processes, after a fit of force constants to given forces (10 atoms, 882 three-phonon q-points): 3.0 min on 16 vCPUs (AMD EPYC).", "Together these used 23 vCPU-hours."]}}